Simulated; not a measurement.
{"formula": "C10H8CoN6O4S2", "space_group": "P-1", "property": "magnetic ground state among collinear orders", "method": {"name": "r²SCAN+rVV10", "program": "dft", "known_error": "On insulators without a U in our tests, it told rightly whether a magnet has a net moment or is an antiferromagnet in 124 of 135, missed measured ordered moments by 0.4 μB on average, and gave an order to 9 of 22 that really have none. Its competing phases and elements may have used one too. Put on one zero, their energies agreed within 0.13 meV per atom in nine of ten, but about one magnetic run in fifty ended in another state."}, "notes": ["The moments are spins alone, and a site's is that within a sphere whose radius is about 0.4 of its atom's shortest bond.", "Without a U, the gap in r²SCAN+rVV10 of a compound with moments on an open d shell can be several times too narrow."], "caution": "Some of these results are doubtful; see the notes after them.", "values": {"magnetic_order": "antiferromagnetic", "kind_of_order_is_decided_in_this_method": true, "net_moment_μB_per_formula_unit": 0.0, "site_moments_μB": {"Co": [2.48, -2.48]}, "list_of_orders": [{"order": "the ground state's order (spins opposed in all of the Co–Co pairs at 6.83 Å, none at 6.98 Å and all at 8.01 Å)", "energy_meV_per_magnetic_atom": -14.4}, {"order": "spins opposed in none of the Co–Co pairs at 6.83 Å, all at 6.98 Å and all at 8.01 Å", "energy_meV_per_magnetic_atom": -14.3}, {"order": "spins opposed in all of the Co–Co pairs at 6.83 Å, all at 6.98 Å and all at 8.01 Å", "energy_meV_per_magnetic_atom": -11.7}, {"order": "spins opposed in none of the Co–Co pairs at 6.83 Å, none at 6.98 Å and all at 8.01 Å", "energy_meV_per_magnetic_atom": -11.7}, {"order": "parallel spins", "energy_meV_per_magnetic_atom": 0}]}, "structure": {"cell": {"a": 6.831, "b": 6.985, "c": 7.998, "alpha": 83.85, "beta": 65.76, "gamma": 75.52}, "sites": [["Co", "1a", 0, 0, 0], ["C", "2i", 0.1689, 0.2953, 0.6756], ["C", "2i", 0.1898, 0.9072, 0.5187], ["C", "2i", 0.1962, 1.0053, 0.3597], ["C", "2i", 0.3402, 0.5448, 0.9332], ["C", "2i", 0.4261, 0.3526, 0.9655], ["O", "2i", 0.0121, 0.181, 0.1867], ["O", "2i", 0.3375, 0.8769, 0.9367], ["N", "2i", 0.0064, 0.0957, 0.3411], ["N", "2i", 0.0874, 0.2102, 0.8132], ["N", "2i", 0.4145, 0.6924, 0.9681], ["H", "2i", 0.2159, 0.5877, 0.8771], ["H", "2i", 0.3361, 0.8318, 0.5414], ["H", "2i", 0.3479, 0.0172, 0.2449], ["H", "2i", 0.3681, 0.2308, 0.9436], ["S", "2i", 0.2848, 0.4081, 0.4873]], "relaxed_in": "r²SCAN+rVV10", "starting_structure": "a measured one from the Crystallography Open Database"}, "ground_state": {"method": "r²SCAN+rVV10", "program": "dft", "energy_above_hull_meV_per_atom": 480}, "notes_on_the_results": {"notes": ["By their coarse meshes of k-points, the list's energies can be several meV off.", "Spins are opposed in all of the Co–Co pairs at 6.83 Å and in none at 6.99 Å. The spins form alternating (101) layers, 6.0 Å apart. With its spins parallel, the net moment is 3.00 μB per formula unit, which counts the spin outside the spheres too.", "This is the lowest state found from nine collinear starts. The list's distances and energies, per Co, are from rougher runs with fewer k-points, on the structure relaxed from parallel spins. With the two compared states relaxed and with the full k-points, this state lies 14.7 meV per Co below parallel spins. The list leaves out further states, from −2.7 up.", "Other spin states of Co were relaxed from the one that is given, of a net 3 μB per Co, with any net moment held. They kept its symmetry, so another distortion could lower them. The state of 1 μB lies 377 meV per Co higher."]}}